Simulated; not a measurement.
{"formula": "Zr4NiZn", "space_group": "I422", "property": "relaxed structure and formation energy", "method": {"name": "r²SCAN", "program": "dft", "known_error": "On alloys and other crystals with few anions or none in our tests, it missed measured formation enthalpies by 0.05 eV per atom and volumes by 1.5% on average. Its competing phases and elements may have used any of our builds. Put on one zero, their energies agreed within 0.13 meV per atom in nine of ten, but about one magnetic run in fifty ended in another state."}, "notes": ["A learned potential took the relaxation's first steps, and DFT finished it. No distortion of lower symmetry was looked for, except any that an order of spins or orbitals brings, so the crystal may be unstable against one.", "The hull is built from a list of measured and predicted phases of these elements, in the same method. Most of those were relaxed by a learned potential and then loosely by DFT, which in a few left the potential's cell as it was.", "In our tests the cohesive energies of 22 transition metals missed by 0.4 eV per atom on average, and a compound carries its elements' errors in proportion.", "The states at the Fermi level are averaged over about 0.1 eV.", "The formation energy is relative to ω-Zr (lower in r²SCAN than its usual form), ferromagnetic fcc Ni and hcp Zn.", "Our list of phases has no other structure of this formula, so none was compared."], "structure": {"cell": {"a": 6.709, "c": 5.097}, "sites": [["Zr", "8j", 0.3414, 0.8414, 0.25], ["Ni", "2a", 0, 0, 0], ["Zn", "2b", 0, 0, 0.5]], "relaxed_in": "r²SCAN", "before_relaxation": {"source": "a calculated one from the Alexandria database", "space_group": "I422", "cell": {"a": 6.759, "c": 5.092}, "sites": [["Zr", "8j", 0.342, 0.842, 0.25], ["Ni", "2a", 0, 0, 0], ["Zn", "2b", 0, 0, 0.5]]}}, "values": {"formation_energy_eV_per_atom": -0.218, "energy_above_hull_meV_per_atom": 41, "cohesive_energy_eV_per_atom": 5.03, "band_gap_eV": 0.0, "states_at_fermi_level_per_eV_per_atom": 1.14, "unenhanced_sommerfeld_coefficient_mJ_per_K2_per_mol_of_atoms": 2.69, "density_g_per_cm3": 7.08, "volume_Å3_per_atom": 19.12, "magnetic_order": "none", "dimensions_of_bonding": 3, "is_polar": false, "nearest_neighbours_Å": {"Ni–Zn": 2.55, "Zr–Zn": 2.83}, "neighbours": {"Zr": "2 Zn at 2.83 Å, 2 Ni at 2.83 Å and 11 Zr at 3.01 to 3.57 Å", "Ni": "2 Zn at 2.55 Å (180° apart) and 8 Zr at 2.83 Å", "Zn": "2 Ni at 2.55 Å (180° apart) and 8 Zr at 2.83 Å"}, "lowest_mixture_of_other_formulas": [{"formula": "Zr2Ni", "space_group": "I4/mcm", "share_of_atoms": 0.5, "formation_energy_eV_per_atom": -0.305, "structure_is_from": "the Materials Project"}, {"formula": "ZrZn", "space_group": "Pm-3m", "share_of_atoms": 0.333, "formation_energy_eV_per_atom": -0.322, "structure_is_from": "the Materials Project"}, {"formula": "Zr", "share_of_atoms": 0.167}], "energy_above_that_mixture_meV_per_atom": 41}, "notes_on_the_results": {"notes": ["The relaxed crystal is itself among the listed phases, one from Alexandria.", "No lower state came from starting with parallel or opposed spins."]}, "run_times": {"relaxation_and_ground_state": ["The learned potential PET-OMat, first guess at the structure, which DFT may not use (6 atoms): 7 s on 4 vCPUs (Intel Xeon).", "r²SCAN single point, 17 runs: from 5 s (6 atoms, 7×7×7 k-mesh, light settings) to 90 s (12 atoms, 160 k-points, spin-polarised, light settings) on 4 vCPUs, summing to 7.9 min.", "r²SCAN relaxation (6 atoms, 320 k-points, 6 steps): 33 s on 4 vCPUs (Intel Xeon Platinum 8259CL).", "r²SCAN single point with band energies (6 atoms, 360 k-points, bands at 216 k-points): 23 s on 4 vCPUs (Intel Xeon 6975P-C).", "Together these used 36 vCPU-minutes."]}}